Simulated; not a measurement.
{"formula": "BiTeCl", "space_group": "P6_3mc", "property": "an insulator's gap by self-consistent GW, with excitons in the screening", "method": {"name": "QSGW with the vertex, starting from the crystal as relaxed in r²SCAN+rVV10", "program": "VASP 6.6.1; our DFT code", "as_run": ["QSGW with the vertex, by VASP on top of our DFT code's G₀W₀, on the structure that r²SCAN+rVV10 relaxed in our DFT code, without spin–orbit coupling or phonons. Starting from HSE06, the levels and orbitals are iterated in both G and the screening, first plainly and then with the attraction between electrons and holes in the screening."], "by_quantity": ["band gap, least direct gap: QSGW with the vertex"], "in_general": "Quasiparticle self-consistent GW, with a vertex that adds the attraction between electrons and holes to its screening, and so removes most of plain QSGW's excess. A like method missed measured gaps by 0.3 eV on average over 101 crystals (Großmann and colleagues, 2025). Spin–orbit coupling and phonons, which both narrow gaps, are left out. Our DFT code calculates the first step and VASP the further cycles. Our own scripts extrapolate the first step in plane waves and k-points, add the cycles' change, corrected for their coarse mesh, and interpolate onto denser bands.", "caveats": ["The vertex's step is from 9 k-points, with 18 filled bands and 61 empty ones. The numerical error is about ±0.12 eV, its largest part from the vertex's bands and cycles."]}, "notes": ["QSGW with the vertex, by VASP on top of our DFT code's G₀W₀, on the structure that r²SCAN+rVV10 relaxed in our DFT code, without spin–orbit coupling or phonons. Starting from HSE06, the levels and orbitals are iterated in both G and the screening, first plainly and then with the attraction between electrons and holes in the screening.", "The attraction between electrons and holes makes the electrons screen more strongly, and that is what narrows the gap."], "values": {"band_gap_by_QSGW_with_the_vertex_in_eV": 2.12, "least_direct_gap_by_QSGW_with_the_vertex_in_eV": 2.15}, "structure": {"cell": {"a": 4.257, "c": 12.628}, "sites": [["Bi", "2b", "1/3", "2/3", 0], ["Te", "2b", "1/3", "2/3", 0.3619], ["Cl", "2a", 0, 0, 0.1324]], "relaxed_in": "r²SCAN+rVV10", "starting_structure": "a calculated one from the Materials Project"}, "notes_on_the_results": {"notes": ["Band gap by QSGW with the vertex: 2.12 eV, indirect, from a point near k = (0.04, 0.03, 0) to Γ. At their nearest, the two edges' k-points lie 0.10 Å⁻¹ apart. The least direct gap is 2.15 eV, at Γ. Here k is in the reciprocal axes of the conventional cell.", "Between the two edge states HSE06 gives a gap of 1.82 eV, one step of GW from it gives 2.18, QSGW gives 2.32 and QSGW with the vertex gives 2.12.", "Spin–orbit coupling narrows r²SCAN's gap by 0.92 eV, which isn't included."], "on_the_method": {"uncertainty_of_the_calculation": {"band gap": "0.12 eV"}}}, "run_times": {"this_calculation": ["Our DFT code, G₀W₀@HSE06 quasiparticle energies with their ground state (6 atoms, 32 k-points, 488 bands, 100 eV screening cutoff): 75 s on 4 vCPUs (AMD EPYC).", "Our DFT code, G₀W₀@HSE06 quasiparticle energies with their ground state (6 atoms, 50 k-points, 488 bands, 100 eV screening cutoff): 41 s on 16 vCPUs (AMD EPYC).", "Our DFT code, G₀W₀@r²SCAN quasiparticle energies with their ground state, 4 runs (6 atoms, 4 k-points): from 9 s (530 bands, 105 eV screening cutoff) to 78 s (1,932 bands, 260 eV screening cutoff) on 4 vCPUs (AMD EPYC), summing to 1.9 min.", "Our DFT code, r²SCAN+rVV10 single point with band energies, 2 runs (6 atoms, 54 k-points): 4 s (bands at 2 k-points) and 6 s (bands at 4 k-points) on 4 vCPUs (AMD EPYC).", "Our DFT code, r²SCAN single point, 2 runs (6 atoms): 6 s (54 k-points) and 10 s (243 k-points) on 4 vCPUs (AMD EPYC).", "Our DFT code, r²SCAN single point with band energies, 5 runs (6 atoms, 54 k-points): from 4 s (bands at 3 k-points) to 11 s (bands at 48 k-points) on 4 vCPUs (AMD EPYC), summing to 40 s.", "Our DFT code, r²SCAN+SOC single point with band energies (6 atoms, 54 k-points, with a search for the band edges over many further k-points): 7 s on 16 vCPUs (AMD EPYC)."]}}